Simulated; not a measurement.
{"formula": "CsSb", "space_group": "P2_12_12_1", "property": "band gap under pressure", "method": {"name": "r²SCAN+rVV10, from cells of slightly less and more volume with the shape and atoms relaxed, at 0 K", "program": "dft", "known_error": "In our tests of r²SCAN on nine mostly stiff crystals without moments, the gap's dE/d ln V was on average 1.0 eV from the measured one and its dE/dP 7 meV per GPa, though a soft crystal's error per GPa can be many times that."}, "notes": ["The slopes leave out spin–orbit coupling, which can change them.", "The remaining notes are on the crystal's structure and ground state.", "Without spin–orbit coupling, a narrow gap in r²SCAN+rVV10 of a compound of Sb, Te, Hg or Tl can be too wide as well as too narrow."], "caution": "Some of these results are doubtful; see the notes after them.", "structure": {"cell": {"a": 7.356, "b": 7.591, "c": 13.254}, "sites": [["Cs", "4a", 0.0921, 0.106, 0.4154], ["Cs", "4a", 0.1757, 0.3264, 0.7782], ["Sb", "4a", 0.091, 0.564, 0.528], ["Sb", "4a", 0.1783, 0.1744, 0.1159]], "relaxed_in": "r²SCAN+rVV10", "starting_structure": "a measured one from the Crystallography Open Database"}, "values": {"gap_slope_with_pressure_meV_per_GPa": 35.0, "gap_slope_with_log_volume_eV": -0.49, "least_direct_gap_slope_with_log_volume_eV": -0.49, "hydrostatic_bulk_modulus_GPa": 14.0}, "ground_state": {"method": "r²SCAN+rVV10", "program": "dft", "energy_above_hull_meV_per_atom": 0, "band_gap_eV": 0.81, "band_gap_with_spin_orbit_eV": 0.77, "magnetic_order": "none"}, "notes_on_the_results": {"notes": ["With 2% less and more volume (steps of 0.02 in ln V), and the shape and atoms relaxed, the pressure changes by +0.30 and −0.26 GPa, which is a bulk modulus of 14.0 GPa. Each 1% of volume changes a by 0.30%, b by 0.39% and c by 0.31%.", "The r²SCAN+rVV10 gap changes by +10 meV when squeezed and by −10 meV when stretched, so dE/d ln V is −0.49 eV and dE/dP is 35.0 meV per GPa.", "The gap stays direct, so the least direct gap has nearly the same slope.", "A slope of under 1 eV in the volume is within the method's error, so even its sign is unsure."]}, "run_times": {"this_property": ["r²SCAN+rVV10 relaxation in a fixed cell, 8 runs (16 atoms, 75 k-points): from 13 s (1 step) to 43 s (5 steps) on 16 vCPUs (AMD EPYC), summing to 3.8 min.", "r²SCAN+rVV10 single point with band energies, 3 runs (16 atoms, 36 k-points, bands at 33 k-points): 17 to 24 s each on 16 vCPUs (AMD EPYC), summing to 59 s.", "Together these used 77 vCPU-minutes."]}}